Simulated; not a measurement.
{"formula": "UHg2", "space_group": "P6/mmm", "property": "plasma frequency and Fermi velocity", "method": {"name": "r²SCAN", "program": "The DFT code and BoltzTraP2 26.3.1", "known_error": "In our tests on 28 metals, its plasma frequencies missed the measured ones by 13% in the median and were mostly too high, most of all in the magnets Fe and FeSn, at 1.7 and 2.6 times the measured."}, "notes": ["BoltzTraP2 interpolated the bands from 12513 irreducible k-points. The sums over the Fermi surface are at 300 K, without spin–orbit coupling, averaged over magnetic domains. The plasma frequency is Drude's, unscreened. All electrons are taken to have one mean free path λ, which isn't calculated. Correlations that make electrons heavier are left out.", "In reality an actinide's 5f bands are much changed by spin–orbit coupling and by correlation, which are left out, so these figures are only a rough guide wherever those bands reach the Fermi level.", "These are the figures of the magnetic order that is given, and can change much with that order.", "The remaining notes are on the crystal's structure and ground state.", "A partly filled 5f shell has several states in r²SCAN, and a calculation can end in one that is up to 0.1 eV per atom above the lowest, with another gap and another ranking of the magnetic orders. In our tests, r²SCAN's volumes for metals with moments on uranium ran from 4% too small to 7% too large.", "DFT can miss strong correlation in the 5f bands of uranium, so the real states at the Fermi level may be quite different.", "r²SCAN can give a metal moments that are too large, or that the real one lacks, and can choose the wrong order."], "caution": "The crystal's structure or ground state is in some doubt; see the notes after the results.", "structure": {"cell": {"a": 5.084, "c": 3.196}, "sites": [["U", "1a", 0, 0, 0], ["Hg", "2d", "1/3", "2/3", 0.5]], "relaxed_in": "r²SCAN", "starting_structure": "a measured one from the Crystallography Open Database"}, "values": {"plasma_frequency_eV": 2.71, "rms_fermi_velocity_1e5_m_per_s": 3.65, "resistivity_times_mean_free_path_1e-16_ohm_m2": 28.0, "lowest_plasma_frequency_eV": 2.28, "highest_plasma_frequency_eV": 3.41, "resistivity_times_mean_free_path_along_best_axis_1e-16_ohm_m2": 18.5, "resistivity_times_mean_free_path_along_worst_axis_1e-16_ohm_m2": 37.5}, "ground_state": {"method": "r²SCAN", "program": "dft", "energy_above_hull_meV_per_atom": 0, "magnetic_order": "antiferromagnetic"}, "notes_on_the_results": {"notes": ["The plasma frequency is 2.28 eV in the ab plane and 3.41 along c, with a root mean square of 2.71. On their own k-mesh, these sums have 0.50 states per eV and atom at the Fermi level.", "The resistivity times λ is 37.5 × 10⁻¹⁶ Ω m² in the ab plane and 18.5 along c, with a harmonic mean of 28.0.", "The remaining notes are on the crystal's structure and ground state.", "The ground state's moments on uranium are the spins alone, without the orbital moments that spin–orbit coupling brings. The real moments on uranium, and their order, may be quite different, and in many such metals they vanish.", "In its magnetic order, a distortion strains the crystal by up to 0.8%, which is averaged out in the structure that is given."]}, "run_times": {"this_property": ["r²SCAN single point with band energies, 28 runs (12 atoms, 300 k-points, spin-polarised): from 6.9 min (bands at 216 k-points) to 13 min (bands at 962 k-points) on 32 vCPUs (AMD EPYC), summing to 4.0 h.", "BoltzTraP2, band interpolation and Boltzmann transport, 4 runs (12 atoms, 14 bands): from 4 s (88 irreducible k-points) to 12 s (1,505 irreducible k-points) on 4 vCPUs (AMD EPYC), summing to 28 s.", "BoltzTraP2, band interpolation and Boltzmann transport, 2 runs (12 atoms, 14 bands): 48 s (4,480 irreducible k-points) and 8.2 min (12,513 irreducible k-points) on 32 vCPUs (Intel Xeon).", "Together these used 133 vCPU-hours."]}}